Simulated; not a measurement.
{"material": "amorphous As₂₀Sb₁₁Te₆₉", "family": "selector and phase-change alloys", "design": {"base": "Te", "second": "Sb", "second_percent": 11, "third": "As", "third_percent": 20, "fourth": null, "fourth_percent": 0}, "nominal_atomic_percent": {"As": 20.0, "Sb": 11.0, "Te": 69.0}, "method": "A learned potential (a NEP) cooled 6 melts of about 100 atoms (starting temperature 1200 K) at 0.7 K/ps, under 0.3 GPa, and another, PET-MAD, annealed them. r²SCAN+rVV10 then relaxed each glass's atoms and volume at 0 K. The melts were cooled under a load, which was chosen to bring six trial glasses near their measured densities. So fast a quench leaves more disorder than a real glass has, and the composition may really crystallise or unmix. The cells were relaxed in r²SCAN+rVV10 at one k-point, without spin, first by VASP and then more tightly by our DFT code, which moved a cell's atoms by up to 1.28 Å. The density, the neighbours, the spectrum and HSE06's levels are our DFT code's, of the cells as it left them. The moduli, the formation energy and any dielectric constant are VASP's, of the cells as VASP had left them. A cell counts as relaxed if no force is over 0.15 eV/Å. A learned potential proposes how the ions follow a strain or a field, and directions in which it slides are pinned. That can leave one cell's modulus a fifth too high. The moduli are Voigt's averages, an upper bound. Neighbours are counted within 0.4 Å of the sum of their covalent radii but not across four-membered rings, and their means are over the atoms. The mean bond length averages each kind of bond's median. The formation energy is from the elements' crystals and molecules, whose runs had their own cutoff and k-meshes, with no correction. The electrons' responses are plain r²SCAN's. The spectrum is our DFT code's, of independent electrons on a 2×2×2 mesh, with the empty bands raised by HSE06's shift. Tauc's line is fitted where α is 100,000 to 400,000 per cm. The index is at 1550 nm, from that spectrum alone. The index leaves out the defects' absorption, below the Tauc gap or under 0.25 eV in r²SCAN. From that cut up to the foot of the range of Tauc's fit, or to 0.2 eV above the cut if that is higher, ε₂ is capped by a curve of Tauc's form, (1 − cut/E)², which is scaled to meet the spectrum there, so that ε₂ falls to zero with no step. That shape is a choice. The index's standard error holds the cut and the cap still. A nearly gapless cell's index can be a fifth from the others'. The gap between a cell's HSE06 levels is left out where its gap at Γ in r²SCAN+rVV10 is under 0.25 eV, as such a cell may have a lower state with spin. In plain r²SCAN the mean gap of the cells whose HSE06 gaps are given is 0.44 eV at Γ, but 0.23 eV on the spectrum's mesh, so a gap at Γ can overstate a cell's band gap.", "check_against_measurements": {"summary": "Against measurements on chalcogenide films and glasses, this method's mean error, and its root-mean-square error in a change, were: density 3% low and 4% (32 cases, and 1 with no value); Young's modulus 14% low and 20% (32 cases); index 7% high and 11% (18 cases); dielectric constant κ 4% high and 24% (8 cases, and 2 with no value); Tauc gap 22% low and 29% (27 cases). Over amorphous materials of all sorts, they were 1% high and 2% for 50 bond lengths, and 1% high and 13% for 53 coordination numbers. Between like materials the Tauc gap did no better than predicting no change. There were too few cases to judge dielectric constant κ. No formation energy or thermal conductivity was compared. The check didn't have the cap on the spectrum, or our DFT code's relaxation, spectra and levels, so the errors with those are untested.", "properties": {"density": {"bar": "met", "least_change_taken_as_resolved": "10%"}, "Young's modulus": {"bar": "missed, with an error in a change of 20%, against a bar of 13% and 44% for predicting no change", "least_change_taken_as_resolved": "22%"}, "refractive index": {"bar": "missed, with an error in a change of 11%, against a bar of 3.5% and 22% for predicting no change", "least_change_taken_as_resolved": "13%"}, "mean bond length": {"bar": "missed, with an error in a change of 2.7% among films, against a bar of 2% and 22% for predicting no change", "least_change_taken_as_resolved": "4%"}, "mean coordination number": {"bar": "missed, with an error in a change of 13% (15% among films), against a bar of 10% and 69% for predicting no change", "least_change_taken_as_resolved": "17%"}}, "failed": {"Tauc gap, between like materials": "an error in a change of 29%, against a bar of 9% and 24% for predicting no change"}}, "density_g_per_cm3": {"mean": 5.638, "standard_error": 0.024, "cells": 6}, "youngs_modulus_gpa": null, "refractive_index": {"mean": 4.762, "standard_error": 0.073, "cells": 6}, "tauc_gap_ev": {"mean": 0.674, "standard_error": 0.028, "cells": 6}, "mean_coordination": {"mean": 2.467, "standard_error": 0.02, "cells": 6}, "mean_bond_length_angstrom": {"mean": 2.765, "standard_error": 0.005, "cells": 6}, "formation_energy_ev_per_atom": {"mean": 0.087, "standard_error": 0.002, "cells": 6}, "reuss_lower_bound_on_youngs_modulus_gpa": null, "neighbours": {"As": {"As": {"number": 0.917, "median_distance_angstrom": 2.5}, "Sb": {"number": 0.05, "median_distance_angstrom": 2.712}, "Te": {"number": 2.058, "median_distance_angstrom": 2.652}}, "Sb": {"As": {"number": 0.091, "median_distance_angstrom": 2.712}, "Sb": {"number": 0.061, "median_distance_angstrom": 2.89}, "Te": {"number": 3.167, "median_distance_angstrom": 2.893}}, "Te": {"As": {"number": 0.597, "median_distance_angstrom": 2.652}, "Sb": {"number": 0.505, "median_distance_angstrom": 2.893}, "Te": {"number": 1.068, "median_distance_angstrom": 2.836}}}, "spectrum": {"note": "Near and below the gap it includes the defect states that so fast a quench leaves. There one cell's transition can dominate, and so coarse a mesh can exaggerate it.", "photon_energy_ev": [0.2, 0.7, 1.2, 1.7, 2.2, 2.7, 3.2, 3.7], "epsilon_2": [0.0, 4.562, 9.443, 17.56, 20.623, 20.029, 16.899, 13.632]}, "each_cells_hse06_gap_between_levels_at_gamma_ev": [null, 0.421, 0.91, 0.753, null, 0.44], "hse06_shift_of_the_spectrum_ev": 0.27, "each_cells_refractive_index": [4.73, 4.854, 4.52, 4.971, 4.895, 4.585], "notes_on_the_results": {"why_null": "Values of youngs_modulus_gpa and reuss_lower_bound_on_youngs_modulus_gpa that aren't known to be sound are left out.", "remarks": ["Cell 1 gave no response to a field. As VASP had left it, its gap in r²SCAN is under 0.25 eV, which is too narrow for a finite field.", "Cell 2 gave no response to a field. As VASP had left it, its gap in r²SCAN is under 0.25 eV, which is too narrow for a finite field.", "Cell 3 gave no response to a field. As VASP had left it, its gap in r²SCAN is under 0.25 eV, which is too narrow for a finite field.", "Cell 4 gave no response to a field. The electrons didn't reach self-consistency.", "HSE06's highest filled and lowest empty levels at Γ may be a defect's.", "HSE06's shift is how much further apart it puts the six levels on each side of the gap, on average, than r²SCAN does.", "Tauc's line is fitted to the cells' mean r²SCAN spectrum of independent electrons, raised by HSE06's shift, where α is 100,000 to 400,000 cm⁻¹.", "The cells that have a spectrum have a mean density of 5.638 g/cm³.", "These cells' mean spectrum absorbs at the index's wavelength (α is about 40,000 cm⁻¹, before any cap), so that figure is the real part.", "The index depends on the place and the shape of its cut. With a linear ramp from 0.2 eV below the cut to 0.2 eV above it, in place of the cap, it would be 4.764."]}, "run_times": ["melt and quench on a learned NEP in LAMMPS, and an anneal on PET-MAD-S 1.6, 6 runs (97 to 103 atoms): 638 to 1,300 s each on 4 vCPUs (AMD EPYC, Intel Xeon).", "r²SCAN+rVV10 relaxation in our DFT code, 6 runs (97 to 103 atoms): 126 to 495 s each on 8 vCPUs (AMD EPYC, Intel Xeon).", "r²SCAN optical spectrum and HSE06 levels in our DFT code, 6 runs (97 to 103 atoms): 118 to 311 s each on 16 vCPUs (AMD EPYC, Intel Xeon)."]}